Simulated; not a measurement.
{"formula": "CdInPS", "space_group": "R3m", "property": "Seebeck coefficient against doping and temperature", "of": {"carriers": "holes"}, "method": {"name": "Boltzmann equation at a constant relaxation time, on HSE06's bands with spin–orbit coupling, as our own script fitted them to its levels and r²SCAN's", "program": "The DFT code and BoltzTraP2 26.3.1"}, "notes": ["BoltzTraP2 interpolated the bands from 173 k-points that symmetry leaves distinct, and misses further points near the edges by about 1 meV.", "Each mass is that of one parabolic band with as many holes and the same conductivity or Seebeck coefficient.", "The values without an axis are for grains of all orientations side by side.", "While one sign of carrier conducts, the coefficient depends on how the relaxation time changes with energy, and not on its length. The second set of values has scattering in proportion to the density of states, which in doped crystals missed measurements by more, nearly always falling short, and sometimes had the wrong sign.", "Doping only moves the Fermi level in the static crystal's bands, which is crude at 10²¹ per cm³. Phonon drag and polarons are left out, and whether the crystal can be so doped or so heated isn't calculated.", "The remaining notes are on the crystal's structure and ground state.", "The gap in r²SCAN+rVV10 is typically 20 to 30% too narrow, by our tests."], "caution": "Some of these results are doubtful; see the notes after them.", "structure": {"cell": {"a": 4.148, "c": 20.371}, "sites": [["Cd", "3a", 0, 0, 0], ["In", "3a", 0, 0, 0.4966], ["P", "3a", 0, 0, 0.1242], ["S", "3a", 0, 0, 0.6208]], "relaxed_in": "r²SCAN+rVV10", "starting_structure": "a calculated one, made by putting other elements into a structure from the Materials Project or the Crystallography Open Database and relaxing it with the learned potential PET-OMat"}, "values": {"net_doping_per_cm3": [1e+18, 1e+19, 1e+20, 1e+21], "seebeck_coefficient_microvolt_per_K": {"300 K": [444, 261, 130, 39], "600 K": [586, 390, 212, 79], "900 K": [656, 459, 269, 114]}, "seebeck_coefficient_with_scattering_by_density_of_states_microvolt_per_K": {"300 K": [332, 154, 60, 15], "600 K": [472, 280, 125, 39], "900 K": [554, 358, 181, 63]}, "seebeck_coefficient_by_axis_microvolt_per_K": {"a": {"300 K": [442, 260, 130, 37], "600 K": [586, 390, 212, 74], "900 K": [654, 457, 266, 107]}, "c": {"300 K": [462, 274, 122, 65], "600 K": [589, 393, 214, 124], "900 K": [682, 486, 299, 169]}}, "conductivity_over_relaxation_time_1e18_per_ohm_m_s": {"300 K": [0.056, 0.53, 4.6, 37], "600 K": [0.046, 0.46, 4.4, 37], "900 K": [0.042, 0.42, 4.1, 36]}, "conductivity_over_relaxation_time_by_axis_1e18_per_ohm_m_s": {"a": {"300 K": [0.077, 0.72, 6.3, 51], "600 K": [0.064, 0.63, 6.0, 50], "900 K": [0.058, 0.58, 5.6, 48]}, "c": {"300 K": [0.013, 0.13, 1.2, 9.0], "600 K": [0.012, 0.12, 1.1, 11], "900 K": [0.011, 0.11, 1.1, 12]}}, "undoped_seebeck_coefficient_microvolt_per_K": {"900 K": -542}, "undoped_seebeck_coefficient_with_scattering_by_density_of_states_microvolt_per_K": {"900 K": -861}, "undoped_seebeck_coefficient_by_axis_microvolt_per_K": {"a": {"900 K": -428}, "c": {"900 K": -826}}, "undoped_conductivity_over_relaxation_time_1e18_per_ohm_m_s": {"900 K": 0.00029}, "undoped_conductivity_over_relaxation_time_by_axis_1e18_per_ohm_m_s": {"a": {"900 K": 0.00031}, "c": {"900 K": 0.00025}}, "undoped_carriers_of_each_sign_per_cm3": {"900 K": 1300000000000000.0}, "fermi_level_below_the_valence_band_top_eV": {"300 K": [-0.06, 0.0, 0.1, 0.31], "600 K": [-0.2, -0.08, 0.06, 0.3], "900 K": [-0.37, -0.19, 0.0, 0.28]}, "conductivity_mass_in_electron_masses": {"300 K": [0.51, 0.54, 0.62, 0.76], "600 K": [0.61, 0.61, 0.64, 0.77], "900 K": [0.67, 0.67, 0.69, 0.79]}, "seebeck_mass_in_electron_masses": {"300 K": [0.68, 0.74, 1.1, 1.3], "600 K": [1.0, 1.0, 1.1, 1.4], "900 K": [1.2, 1.2, 1.2, 1.4]}, "highest_power_factor_over_relaxation_time_1e10_W_per_m_K2_s": {"300 K": 8.5, "600 K": 25, "900 K": 47}, "doping_at_that_power_factor_per_cm3": {"300 K": 2e+20, "600 K": 4e+20, "900 K": 1e+21}, "seebeck_coefficient_at_that_power_factor_microvolt_per_K": {"300 K": 94, "600 K": 125, "900 K": 116}, "with_a_coefficient_of_at_least_100_microvolt_per_K": {"highest_power_factor_over_relaxation_time_1e10_W_per_m_K2_s": {"300 K": 8.5}, "doping_at_that_power_factor_per_cm3": {"300 K": 2e+20}, "seebeck_coefficient_at_that_power_factor_microvolt_per_K": {"300 K": 101}}, "gap_of_these_bands_eV": 1.54}, "ground_state": {"method": "r²SCAN+rVV10", "program": "dft", "energy_above_hull_meV_per_atom": 12, "magnetic_order": "none"}, "notes_on_the_results": {"notes": ["The bands are r²SCAN's, corrected by a fit to HSE06's own levels at 58 k-points. Near the edges the fit misses a point that is left out of it by about 2 meV, on average.", "The bands have a gap of 1.54 eV, against a gap of 1.15 eV in r²SCAN with spin–orbit coupling.", "Within 0.3 eV of their top, the valence bands have maxima at Γ (one valley) and at Γ (one valley, 0.09 eV lower).", "The undoped values hang on the gap, and the coefficient above all on the assumption that electrons and holes have the same relaxation time. At 900 K they hold only for a perfect crystal, since a real one's defects can outnumber so few carriers. At 900 K the coefficient can be tens of μV/K off, since the sums count no state over 18 kT from the Fermi level. At 300 and 600 K the gap is too wide for the sums to give them.", "The highest power factor is sought among the dopings of 10¹⁷ to 10²¹ per cm³ that give the coefficient the carriers' own sign, and leave the Fermi level within 0.5 eV of the gap. At 300 K its coefficient is under 100 μV/K in size, so the carriers' own conduction of heat would leave a poor thermoelectric."], "on_the_method": {"known_error": "In our only tests with gaps over 1 eV in r²SCAN, on three oxides and TiCoSb, whose gaps reach 2.2 eV, it fell short of all 14 measured coefficients, typically by a third."}}, "run_times": {"this_property": ["r²SCAN single point, 2 runs (4 atoms): 5 s (108 k-points) and 9 s (392 k-points) on 4 vCPUs (AMD EPYC).", "r²SCAN single point with band energies, 2 runs (4 atoms, 108 k-points): 5 s (bands at 3 k-points) and 8 s (bands at 68 k-points) on 4 vCPUs (AMD EPYC).", "r²SCAN+SOC single point with band energies, 4 runs (4 atoms, 108 k-points): from 11 s (bands at 18 k-points) to 23 s (bands at 69 k-points) on 4 vCPUs (AMD EPYC), summing to 63 s.", "r²SCAN+SOC single point with band energies (4 atoms, 108 k-points, bands at 86 k-points): 11 s on 16 vCPUs (AMD EPYC).", "Gaussian-process model of a hybrid's correction to the bands, 3 runs: 1 s each on 4 vCPUs (Intel Xeon), summing to 3 s.", "HSE06+SOC single point with band energies, 2 runs (4 atoms, 64 k-points, light settings): 62 s (bands at 20 k-points) and 63 s (bands at 28 k-points) on 16 vCPUs (AMD EPYC).", "BoltzTraP2, band interpolation and Boltzmann transport (4 atoms, 8 bands, 173 irreducible k-points): 13 s on 4 vCPUs (Intel Xeon).", "BoltzTraP2, band interpolation and search for valleys (4 atoms, 8 bands, 173 irreducible k-points): 16 s on 4 vCPUs (Intel Xeon).", "Together these used 44 vCPU-minutes."]}}